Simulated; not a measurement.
{"formula": "CrRuZn", "space_group": "I4mm", "property": "plasma frequency and Fermi velocity", "method": {"name": "r²SCAN", "program": "The DFT code and BoltzTraP2 26.3.1", "known_error": "In our tests on 28 metals, its plasma frequencies missed the measured ones by 13% in the median and were mostly too high, most of all in the magnets Fe and FeSn, at 1.7 and 2.6 times the measured."}, "notes": ["BoltzTraP2 interpolated the bands from 576 irreducible k-points. The sums over the Fermi surface are at 300 K, without spin–orbit coupling. The plasma frequency is Drude's, unscreened. All electrons are taken to have one mean free path λ, which isn't calculated. Correlations that make electrons heavier are left out.", "These are the figures of the magnetic order that is given, and can change much with that order.", "The remaining notes are on the crystal's structure and ground state.", "r²SCAN puts the magnetic metals Cr, Fe and Co too low in energy beside many of their compounds, so one that has been made can seem unstable, most of all where that element is among its competing phases.", "r²SCAN can give a metal moments that are too large, or that the real one lacks, and can choose the wrong order.", "r²SCAN's large moments on Cr made several metals' volumes over 5% too large in our tests."], "values": {"plasma_frequency_eV": 2.41, "rms_fermi_velocity_1e5_m_per_s": 3.02, "resistivity_times_mean_free_path_1e-16_ohm_m2": 28.2, "lowest_plasma_frequency_eV": 0.76, "highest_plasma_frequency_eV": 2.9, "resistivity_times_mean_free_path_along_best_axis_1e-16_ohm_m2": 19.8, "resistivity_times_mean_free_path_along_worst_axis_1e-16_ohm_m2": 177}, "structure": {"cell": {"a": 3.046, "c": 8.665}, "sites": [["Cr", "2a", 0, 0, 0], ["Ru", "2a", 0, 0, 0.3431], ["Zn", "2a", 0, 0, 0.6724]], "relaxed_in": "r²SCAN", "starting_structure": "a calculated one from the Alexandria database"}, "ground_state": {"method": "r²SCAN", "program": "dft", "energy_above_hull_meV_per_atom": 68, "magnetic_order": "antiferromagnetic"}, "notes_on_the_results": {"notes": ["The plasma frequency is 2.90 eV in the ab plane and 0.76 along c, with a root mean square of 2.41. On their own k-mesh, these sums have 0.33 states per eV and atom at the Fermi level.", "The resistivity times λ is 19.8 × 10⁻¹⁶ Ω m² in the ab plane and 177 along c, with a harmonic mean of 28.2."]}, "run_times": {"this_property": ["r²SCAN single point with band energies (6 atoms, 1,024 k-points, bands at 105 k-points, spin-polarised): 24 s on 4 vCPUs (AMD EPYC).", "r²SCAN single point with band energies, 4 runs (6 atoms, 1,024 k-points, spin-polarised): from 17 s (bands at 234 k-points) to 42 s (bands at 576 k-points) on 16 vCPUs, summing to 97 s.", "BoltzTraP2, band interpolation and Boltzmann transport, 3 runs (6 atoms, 8 bands): from 5 s (576 irreducible k-points) to 6 s (234 irreducible k-points) on 4 vCPUs, summing to 17 s.", "Together these used 29 vCPU-minutes."]}}